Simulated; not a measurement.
{"formula": "KAgPu2Cl8", "space_group": "P2/m", "property": "magnetic ground state among collinear orders", "method": {"name": "r²SCAN+U (U = 1 eV on Pu)", "program": "dft", "known_error": "Our tests don't give its error for the magnetic order of a compound of Np or Pu, and it can choose the wrong order, or give one to a crystal that really has none."}, "notes": ["The moments are spins alone, and a site's is that within a sphere whose radius is about 0.4 of its atom's shortest bond.", "The values with spin–orbit coupling rest on a further run, with no atom moved and the spins started along c. All the others leave it out. A small change in an actinide's spin doesn't show that the coupling matters little.", "The moments on plutonium are the spins alone, without the orbital moment, which opposes the spin and is usually as large or larger. The real moments on plutonium, and their order, may be quite different, or they may vanish. With five 5f electrons plutonium's real moment is about 1 μB at most, and with six it is zero, so a larger spin here doesn't mean a larger real moment.", "With spin–orbit coupling a gap in r²SCAN+U is usually too narrow, so it needn't be nearer the real one than the gap without."], "caution": "Some of these results are doubtful; see the notes after them.", "structure": {"cell": {"a": 6.496, "b": 8.619, "c": 6.612, "beta": 93.61}, "sites": [["K", "1a", 0, 0, 0], ["Ag", "1b", 0, 0.5, 0], ["Pu", "2l", 0.5, 0.257, 0.5], ["Cl", "2m", 0.2835, 0, 0.6354], ["Cl", "2n", 0.2768, 0.5, 0.6518], ["Cl", "4o", 0.2458, 0.2752, 0.1659]], "relaxed_in": "r²SCAN+U (U = 1 eV on Pu)", "starting_structure": "a calculated one from the Alexandria database"}, "values": {"magnetic_order": "antiferromagnetic", "kind_of_order_is_decided_in_this_method": true, "net_moment_μB_per_formula_unit": 0.0, "site_moments_μB": {"Pu": [4.7, -4.7]}, "with_spin_orbit": {"sizes_of_spin_moments_μB": {"Pu": 4.53}}, "without_it_on_the_same_k_points": {"sizes_of_spin_moments_μB": {"Pu": 4.7}}, "list_of_orders": [{"order": "spins opposed in all of the Pu–Pu pairs at 4.19 Å, all at 4.43 Å, all at 6.50 Å and none at 6.61 Å", "energy_meV_per_magnetic_atom": -1.0}, {"order": "spins opposed in all of the Pu–Pu pairs at 4.19 Å, all at 4.43 Å, none at 6.50 Å and all at 6.61 Å", "energy_meV_per_magnetic_atom": -0.9}, {"order": "the ground state's order (spins opposed in all of the Pu–Pu pairs at 4.19 Å, all at 4.43 Å, none at 6.50 Å and none at 6.61 Å)", "energy_meV_per_magnetic_atom": -0.8}, {"order": "spins opposed in all of the Pu–Pu pairs at 4.19 Å, none at 4.43 Å, none at 6.50 Å and all at 6.61 Å", "energy_meV_per_magnetic_atom": -0.6}, {"order": "parallel spins", "energy_meV_per_magnetic_atom": 0}]}, "ground_state": {"method": "r²SCAN+U", "program": "dft", "energy_above_hull_meV_per_atom": 59}, "notes_on_the_results": {"notes": ["By their coarse meshes of k-points, the list's energies can be several meV off.", "Spins are opposed in all of the Pu–Pu pairs at 4.19 Å and in all at 4.43 Å. The spins form alternating (010) layers, 4.2 to 4.4 Å apart.", "This is the lowest state found from 16 collinear starts. The list's distances and energies, per Pu, are from rougher runs with fewer k-points, on the structure relaxed from parallel spins. With the full k-points, and relaxed only where that promised a gain, this state lies 0.8 meV per Pu below parallel spins. Relaxing this order promised next to no gain, so its structure is the one to which the parallel start relaxed. The order that is lowest in the list has no final run to set against this one, so the pattern of the opposed spins is in doubt. The list leaves out further states, from −0.6 up.", "The electrons with a U may settle in several states, and this is the lowest that a search found in this cell."]}}